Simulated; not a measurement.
{"formula": "AgNiF3", "space_group": "Pnma", "property": "lattice thermal conductivity", "of": {"temperature_K": 300}, "method": {"name": "the phonons' Boltzmann equation with three-phonon, four-phonon and isotope scattering but none by spins, and wave-like tunnelling between branches, on forces from r²SCAN+U", "program": "The DFT code, phono3py 4.13 and FourPhonon 1.3, with our own scripts for the force constants", "known_error": "In our test of r²SCAN near 300 K on 7 crystals with such strongly damped phonons, it was typically a factor of 1.4 from the measured value, and mostly too low. None of those was a metal or a magnet, or held hydrogen."}, "notes": ["The crystal is taken as perfectly ordered, and any mixing of its elements on one kind of site, as in a solid solution, would usually lower the conductivity, and greatly if their masses differ widely.", "The conductivity is a mean over directions, for the perfect lattice as it is at 0 K, whether or not that survives to this temperature.", "The force constants were fitted to the forces in 70 randomly displaced supercells, with Born charges found by perturbation theory with PBEsol+U, on the crystal as relaxed in that, with a U of 6.2 eV on Ni.", "The forces are those of the antiferromagnetic state that was calculated, at 0 K. Heat that the spins carry is left out, and so is their scattering of phonons. That scattering would lower the lattice's part, above all where the spins are disordered. In our test at 300 K, MnF₂, MnO and MnTe, and NiO and Fe₂O₃ with a U, came out at 0.7 to 1.4 times their measured conductivities, but Cr₂O₃ at 3.4 times.", "The strongest bonds set the cubic forces' share, which says little of a loosely held atom.", "The carriers' medians are weighted by the heat that each mode carries, and that of the free path needn't be the product of the other two. These medians follow whichever modes still carry the heat, so more scattering can raise them.", "Branches are counted from the lowest at each wavevector.", "The phonons' mesh has 405 wavevectors, and a listed mode's share of the heat is that of all its equivalent wavevectors together. The modes nearest Γ also stand for the longer waves that the mesh misses, so their shares, and those of the lowest frequencies, depend on the mesh. The four-phonon rates are sampled at random, so the lifetime and share of a mode that is scattered mostly that way can be far off.", "Tunnelling between branches is in the conductivity, and is left out of the shares of the heat and of the medians.", "An element's sites are numbered in the order in which the structure lists them.", "The heat capacity and the diffusivity too are the vibrations' alone.", "Wavevectors q are in the reciprocal axes of the conventional cell.", "The remaining notes are on the crystal's structure and ground state.", "In our tests on five chlorides and bromides, the gap in r²SCAN with a U was up to 1.5 eV too narrow. We have tested no fluoride, whose gap may be several eV too narrow.", "r²SCAN+U can choose the wrong magnetic order, or give one to a crystal that really has none."], "caution": "Some of these results are doubtful; see the notes after them.", "values": {"conductivity_W_per_m_K": 1.6, "conductivity_by_axis_W_per_m_K": {"a": 1.7, "b": 1.6, "c": 1.6}, "isotopically_pure_conductivity_W_per_m_K": 1.7, "conductivity_in_100_nm_grains_W_per_m_K": 1.5, "conductivity_by_axis_within_one_100_nm_grain_W_per_m_K": {"a": 1.5, "b": 1.5, "c": 1.4}, "frequency_below_which_heat_is_carried_in_100_nm_grains_cm-1": {"50%": 67, "90%": 381}, "percent_of_heat_by_the_lowest_three_branches_in_100_nm_grains": 47, "lattice_thermal_diffusivity_mm2_per_s": 0.54, "isochoric_heat_capacity_MJ_per_m3_K": 3.03, "heat_carriers": {"median_free_path_nm": 3.8, "median_speed_km_per_s": 1.9, "median_lifetime_ps": 2.6, "percent_of_heat_capacity_that_carries_half_the_heat": 1.5}, "frequency_below_which_heat_is_carried_cm-1": {"50%": 50, "90%": 336}, "percent_of_heat_by_frequency_cm-1": {"0 to 50": 49, "50 to 100": 11, "100 to 150": 9, "150 to 200": 10, "200 to 250": 5, "250 to 300": 4, "300 to 350": 3, "350 to 400": 4, "400 to 450": 4, "over 450": 1}, "percent_of_heat_by_branch": {"1": 20, "2": 22, "3": 13, "4": 1, "5": 0, "6": 0, "7 to 60": 43}, "modes_that_carry_the_most_heat": [{"branch": 3, "at": "q = (1/9, 0, 0)", "equivalent_wavevectors": 2, "frequency_cm-1": 31, "speed_km_per_s": 4.4, "lifetime_ps": 14, "percent_of_heat": 3.3}, {"branch": 1, "at": "q = (1/9, 0, 0)", "equivalent_wavevectors": 2, "frequency_cm-1": 15, "speed_km_per_s": 2.2, "lifetime_ps": 51, "percent_of_heat": 3.0}, {"branch": 2, "at": "q = (0, 1/5, 0)", "equivalent_wavevectors": 2, "frequency_cm-1": 19, "speed_km_per_s": 2.2, "lifetime_ps": 34, "percent_of_heat": 2.7}, {"branch": 2, "at": "q = (1/9, 0, 1/9)", "equivalent_wavevectors": 4, "frequency_cm-1": 21, "speed_km_per_s": 2.1, "lifetime_ps": 26, "percent_of_heat": 2.6}, {"branch": 2, "at": "q = (0, 0, 1/9)", "equivalent_wavevectors": 2, "frequency_cm-1": 15, "speed_km_per_s": 2.2, "lifetime_ps": 45, "percent_of_heat": 2.6}, {"branch": 3, "at": "q = (0, 0, 1/9)", "equivalent_wavevectors": 2, "frequency_cm-1": 32, "speed_km_per_s": 4.4, "lifetime_ps": 11, "percent_of_heat": 2.5}, {"branch": 1, "at": "q = (1/9, 0, 1/9)", "equivalent_wavevectors": 4, "frequency_cm-1": 19, "speed_km_per_s": 2.0, "lifetime_ps": 27, "percent_of_heat": 2.4}, {"branch": 1, "at": "q = (0, 1/5, 0)", "equivalent_wavevectors": 2, "frequency_cm-1": 19, "speed_km_per_s": 2.1, "lifetime_ps": 30, "percent_of_heat": 2.4}], "heat_capacity_weighted_anharmonic_linewidth_percent_of_frequency": 7.0, "cubic_forces_at_classical_thermal_displacements_percent_of_harmonic": 23, "four_phonon_percent_of_heat_carrying_phonons_scattering": 22, "tunnelling_percent_of_conductivity": 33}, "structure": {"cell": {"a": 5.564, "b": 7.849, "c": 5.566}, "sites": [["Ag", "4c", 0.0311, 0.25, 0.4935], ["Ni", "4a", 0, 0, 0], ["F", "4c", 0.4879, 0.25, 0.5759], ["F", "8d", 0.214, 0.5391, 0.7138]], "relaxed_in": "r²SCAN+U (U = 2.4 eV on Ni)", "starting_structure": "a calculated one from the Alexandria database"}, "ground_state": {"method": "r²SCAN+U", "program": "dft", "energy_above_hull_meV_per_atom": 0, "magnetic_order": "antiferromagnetic"}, "notes_on_the_results": {"notes": ["The conductivity would be 21% higher without four-phonon scattering, and 1% lower in the relaxation-time approximation.", "Our own correction for the longest sound waves, which phono3py's mesh samples poorly, gives 9% of the conductivity.", "The grains' walls are taken to scatter every phonon. The conductivity in grains includes 0.54 W/(m K) of tunnelling, which was calculated again with the walls' scattering added to the modes' widths. The values by axis within one grain include tunnelling.", "Tunnelling isn't calculated again for the mean values without four-phonon scattering and with one isotope of each element, but is held at 0.54 W/(m K).", "By the fitted force constants, the lowest optical mode at Γ is 55 cm⁻¹, moving the atoms mostly along a, with 68% of its kinetic energy on Ag and 32% on F (31% on F2); and the lowest mode of the waves that double the cell, at q = (0, 1/2, 0), is 43 cm⁻¹, moving the atoms mostly along a, with 66% of its kinetic energy on Ag, 19% on F (14% on F2) and 16% on Ni. A mode can be low because its atoms are heavy, so these shares needn't show which atom is held most loosely.", "At 300 K its phonons are strongly damped. Heat then also shifts their frequencies, which is left out, and can change the value by a third or more.", "A separate calculation of its harmonic spectrum, by frozen waves, found no imaginary mode at its own wavevectors."]}, "run_times": {"this_property": ["Drawing of randomly displaced supercells: 3 s on 4 vCPUs (AMD EPYC).", "r²SCAN+U single point, 74 runs (spin-polarised): from 15 s (80 atoms, 4 k-points) to 82 s (100 atoms, 2×2×2 k-mesh) on 16 vCPUs, summing to 46 min.", "PBEsol+U single point (20 atoms, 36 k-points, spin-polarised): 13 s on 4 vCPUs (AMD EPYC).", "PBEsol+U single point (20 atoms, 150 k-points, spin-polarised): 15 s on 16 vCPUs (AMD EPYC).", "PBEsol+U relaxation (20 atoms, 36 k-points, spin-polarised, 5 steps): 11 s on 16 vCPUs (AMD EPYC).", "PBEsol+U single point with band energies, 2 runs (20 atoms, 150 k-points, spin-polarised): 14 s (bands at 5 k-points) and 24 s (bands at 91 k-points) on 16 vCPUs (AMD EPYC).", "PBEsol+U DFPT permittivity and Born charges with their ground state (20 atoms, 72 k-points, further k-points of its own for the field's response, spin-polarised): 1.7 min on 16 vCPUs (AMD EPYC).", "phono3py and FourPhonon, phonon Boltzmann transport with three-phonon scattering and randomly sampled four-phonon processes, after a fit of force constants to given forces (20 atoms, 405 three-phonon q-points): 5.9 min on 16 vCPUs (AMD EPYC).", "Together these used 15 vCPU-hours."]}}